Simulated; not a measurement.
{"formula": "ZrGa3", "space_group": "I4/mmm", "property": "phonon-limited electrical resistivity", "method": {"name": "Harmonic phonons and their coupling to the electrons by linear response in r²SCAN, without spin–orbit coupling, and then the Boltzmann equation, whose result our own script scales to the converged plasma energy", "program": "dft", "known_error": "In our tests it gave 0.35 to 1.6 times the measured resistivities of 37 compounds, and typically 0.85 times."}, "notes": ["The mesh of phonons stands for a supercell 12 Å wide. The electrons' smearing of 0.4 eV, with which the phonons were calculated, can hide a weak charge-density wave. For the sums over the Fermi surface, the phonons and their coupling were interpolated onto a much denser mesh.", "The resistivity that is given without an axis is the inverse of the conductivity's mean over directions, the mean free path is a mean too, and the plasma energy a root mean square.", "In our tests on 20 superconductors, λ in r²SCAN was typically 1.5 times the value inferred from experiment."], "structure": {"cell": {"a": 3.951, "c": 17.465}, "sites": [["Zr", "4e", 0, 0, 0.1184], ["Ga", "4c", 0, 0.5, 0], ["Ga", "4d", 0, 0.5, 0.25], ["Ga", "4e", 0, 0, 0.3767]], "relaxed_in": "r²SCAN", "starting_structure": "a calculated one from the Materials Project"}, "values": {"resistivity_300K_microohm_cm": 13, "resistivity_by_axis_300K_microohm_cm": {"a": 10, "c": 25}, "resistivity_rise_300K_percent_per_K": 0.36, "resistivity_77K_microohm_cm": 2.0, "resistivity_of_8nm_wire_along_best_of_three_axes_300K_microohm_cm": 28, "current_weighted_mean_free_path_300K_nm": 15, "drude_lifetime_300K_fs": 16, "electronic_thermal_conductivity_by_wiedemann_franz_300K_W_per_m_K": 58, "plasma_energy_eV": 4.9, "plasma_energy_by_axis_eV": {"a": 5.5, "c": 3.6}, "root_mean_square_fermi_speed_1e6_m_per_s": 0.87, "states_of_both_spins_at_fermi_level_per_eV_per_atom": 0.21, "electron_phonon_coupling_lambda": 0.27, "transport_electron_phonon_coupling": 0.27, "phonon_energy_below_which_half_of_the_transport_coupling_lies_meV": 17, "phonon_energy_below_which_half_of_the_resistivity_at_77K_lies_meV": 15}, "ground_state": {"method": "r²SCAN", "program": "dft", "energy_above_hull_meV_per_atom": 0, "magnetic_order": "none"}, "notes_on_the_results": {"notes": ["In μΩ cm, the resistivity is 1207 times the transport coupling, λ_tr, over the square of the plasma energy in eV, times 0.96 for how fully 300 K excites the phonons, and times 0.99 for the rest: the current favours the states that scatter least, and the bands change within kT of the Fermi level. The rise with temperature and the value at 77 K are by Ziman's formula, which at 77 K lay 10 to 80% above the full Boltzmann equation in our tests.", "The wire is a square one along a, the best of three directions at right angles, whose walls scatter every electron diffusely. Wires in other directions may differ: in our two tests on cubic metals, they gave up to 7% more in NiAl, and about twice as much in ReO₃.", "The mean free path isn't scaled to the converged plasma energy, and its convergence with the mesh for the Fermi surface wasn't checked. With an eighth of the points on the mesh for the Fermi surface, the resistivity comes out 11% higher, and changes by up to 11% along single directions, and the wire's differs by 3%. That is usually mostly the coarser mesh's own error, and no error bar. The full mesh's density of states is within 3% of the converged one. The phonons' own mesh wasn't refined. The phonons were calculated directly at none of the wavevectors that would double the primitive cell, so an instability there could be missed."]}, "run_times": {"this_property": ["r²SCAN single point, 2 runs (8 atoms): 7 s (64 k-points) and 16 s (675 k-points) on 4 vCPUs (AMD EPYC).", "r²SCAN relaxation (8 atoms, 400 k-points, 3 steps): 6 s on 16 vCPUs (AMD EPYC).", "r²SCAN DFPT electron–phonon coupling with its ground state, Boltzmann resistivity and Eliashberg equations (8 atoms, 243 k-points, 9-point q-mesh, 4,608-point fine k- and q-mesh): 55 min on 60 vCPUs (Intel Xeon).", "Together these used 55 vCPU-hours."]}}